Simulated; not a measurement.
{"material": "rutile TiO₂ with 4 Ta for Ti and 1 Ti vacancy in 16 formula units, in the lowest arrangement found, stress-free", "wanted": "its energy against competing phases", "series": ["rutile TiO₂ with 4 M for Ti and 1 Ti vacancy in 16 formula units, in the lowest arrangement found, stress-free: M changes", "rutile TiO₂ with n times 4 Ta for Ti and 1 Ti vacancy, in the lowest arrangement found, stress-free: the share changes"], "method": "Plane-wave PAW DFT in VASP 6.6.1 (a patched build, r10), at 0 K and without spin, in a neutral periodic cell, Ti₁₁Ta₄O₃₂. It has a cutoff of 600 eV, mostly the GW potentials, a correction for Pulay stress, and 8 k-points, moved a quarter of a step off Γ. The learned potential PET-MAD relaxed all 234 distinct arrangements of the added and missing atoms. It then searched for distortions from 222 shaken starts, and PBEsol relaxed its lowest 7 minima and went on from the lowest. The arrangements had two searches, of which the second and longer favoured symmetric ones, and replaced the first only if PBEsol put it 3 meV per formula unit lower. As the cell repeats, its added Ta atoms form an endless network of sites under 4.7 Å apart. Each functional relaxed the atoms and the lattice itself, and went on downhill wherever a vibration at Γ was unstable, alone or with a strain, whose stiffness was taken from the learned potential. So only distortions with this cell's period were tried. Each other phase has its own search and relaxations, in a cell and on a k-mesh of its own. The α-PbO₂-type cell had no test of its vibrations in DFT. HSE06's energies are for the r²SCAN+rVV10 structures, as PBEsol's on a fine k-mesh plus the hybrid's change from it on a coarse one.", "definitions": "A formula unit is that of the undoped host, TiO₂, with its share of any added or missing atoms. Energies have no zero-point or thermal part, and no surfaces. A cell's framework is the bonds of the cations on Ti's sites, up to 1.3 times each one's mean length. The cell counts as its phase while it keeps most of the ideal framework's bonds, gains few others, and keeps roughly its shape, so it may be tilted, distorted, or rebuilt around a dopant. Coordinations are Hoppe's effective ones.", "known_errors": ["Against measurements, where the first method is judged by marks that were set beforehand.", "The enthalpy from undoped rutile to anatase, brookite and α-PbO₂-type TiO₂, in r²SCAN+rVV10, PBEsol, the LDA and HSE06: 3 changes are off by 169%, 287%, 240% and 305% of their mean size (mark 50%); the sign is right in 0, 0, 0 and 0 of 3 (mark 100%). That misses.", "Every method here puts undoped anatase, brookite and α-PbO₂-type TiO₂ below rutile, though all three are measured to lie above it.", "In four cases, finer k-meshes moved these energies by up to 1.5 meV per formula unit (6% of that difference), and HSE06's by up to 4 meV (1% of that one).", "A doped cell is one arrangement, and not an average over them. So the arrangement, and the cell's shape, can decide the sign of a change, and of a trend with the share.", "The learned potential slightly favours polar forms. Of the first 135 cells that were searched again from another seed, two ended lower, by 1 and 4 meV per formula unit. "], "the anatase phase's energy over the rutile one's, in meV per formula unit": {"r²SCAN+rVV10": 21.9, "PBEsol": -29.3, "LDA": -0.5, "HSE06": -59.1, "methods_agree_on_the_sign": "no"}, "the α-PbO₂-type phase's energy over the rutile one's, in meV per formula unit": {"r²SCAN+rVV10": -10.9, "PBEsol": -7.0, "LDA": -13.3, "HSE06": 3.0, "methods_agree_on_the_sign": "no"}, "changes": {"from": "rutile TiO₂, stress-free", "the anatase phase's energy over the rutile one's, in meV per formula unit": {"r²SCAN+rVV10": 26.2, "PBEsol": 33.5, "LDA": 34.1, "HSE06": 32.2, "methods_agree_on_the_sign": "yes"}, "the α-PbO₂-type phase's energy over the rutile one's, in meV per formula unit": {"r²SCAN+rVV10": 15.7, "PBEsol": 15.4, "LDA": 15.2, "HSE06": 9.2, "methods_agree_on_the_sign": "yes"}}, "each_phase_in_r²SCAN+rVV10": {"rutile": {"space_group": "F222", "a_b_c_A": [4.642, 4.642, 2.969], "volume_per_formula_unit_A3": 31.98, "mean_bond_A_and_coordination": {"Ti": [1.95, 5.8], "Ta": [1.97, 5.7]}, "framework's_bonds": {"ideal": 90, "lost": 0, "new": 0}, "largest_shift_from_an_ideal_site_A": 0.2, "HSE06_gap_eV": 3.38}, "anatase": {"space_group": "P-4m2", "a_b_c_A": [3.833, 3.833, 9.452], "volume_per_formula_unit_A3": 34.72, "mean_bond_A_and_coordination": {"Ti": [1.954, 5.9], "Ta": [1.946, 5.5]}, "framework's_bonds": {"ideal": 90, "lost": 0, "new": 0}, "largest_shift_from_an_ideal_site_A": 0.3, "HSE06_gap_eV": 3.5}, "α-PbO₂-type": {"space_group": "C2", "a_b_c_A": [4.589, 5.551, 4.945], "volume_per_formula_unit_A3": 31.49, "mean_bond_A_and_coordination": {"Ti": [1.936, 5.4], "Ta": [1.962, 5.5]}, "framework's_bonds": {"ideal": 90, "lost": 0, "new": 0}, "largest_shift_from_an_ideal_site_A": 0.3, "HSE06_gap_eV": 4.34}}, "run_times": ["a search with the learned potential PET-MAD, 3 runs (47 atoms): 247 to 442 s each on 16 vCPUs (Intel Xeon).", "a search with the learned potential PET-MAD, 3 runs (47 atoms): 585 to 639 s each on 32 vCPUs (AMD EPYC).", "PBEsol relaxation in VASP, 25 runs (47 atoms): 118 to 1,271 s each on 32 vCPUs (AMD EPYC, Intel Xeon).", "PBEsol forces on displaced atoms in VASP, 28 runs (47 atoms): 1,152 to 2,790 s each on 32 vCPUs (AMD EPYC, Intel Xeon).", "r²SCAN+rVV10 relaxation in VASP, 5 runs (47 atoms): 1,066 to 1,707 s each on 32 vCPUs (AMD EPYC, Intel Xeon).", "PBEsol permittivity and Born charges by perturbation theory in VASP, 3 runs (47 atoms): 1,955 to 2,110 s each on 32 vCPUs (AMD EPYC, Intel Xeon).", "r²SCAN+rVV10 forces on displaced atoms in VASP, 9 runs (47 atoms): 879 to 1,829 s each on 32 vCPUs (AMD EPYC, Intel Xeon).", "r²SCAN+rVV10 relaxation under constant forces in VASP, 2 runs (47 atoms): 1,769 to 2,162 s each on 32 vCPUs (AMD EPYC, Intel Xeon).", "r²SCAN+rVV10 levels on a fine mesh in VASP (47 atoms): 1,723 s on 32 vCPUs (AMD EPYC).", "PBEsol relaxation under constant forces in VASP, 2 runs (47 atoms): 632 to 1,250 s each on 32 vCPUs (AMD EPYC).", "PBEsol levels on a fine mesh in VASP, 4 runs (47 atoms): 634 to 1,361 s each on 32 vCPUs (AMD EPYC, Intel Xeon).", "LDA relaxation in VASP, 3 runs (47 atoms): 245 to 1,191 s each on 32 vCPUs (AMD EPYC).", "LDA forces on displaced atoms in VASP, 7 runs (47 atoms): 274 to 1,421 s each on 32 vCPUs (AMD EPYC).", "LDA permittivity and Born charges by perturbation theory in VASP (47 atoms): 2,620 s on 32 vCPUs (AMD EPYC).", "LDA relaxation under constant forces in VASP (47 atoms): 701 s on 32 vCPUs (AMD EPYC).", "LDA levels on a fine mesh in VASP (47 atoms): 925 s on 32 vCPUs (AMD EPYC).", "HSE06 single point in VASP, 3 runs (47 atoms): 3,765 to 5,561 s each on 32 vCPUs (AMD EPYC).", "dielectric-dependent hybrid single point in VASP (47 atoms): 2,961 s on 32 vCPUs (AMD EPYC)."]}